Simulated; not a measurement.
{"formula": "La4Pd3Sn", "space_group": "Pmm2", "property": "plasma frequency and Fermi velocity", "method": {"name": "r²SCAN", "program": "The DFT code and BoltzTraP2 26.3.1", "known_error": "In our tests on 28 metals, its plasma frequencies missed the measured ones by 13% in the median and were mostly too high, most of all in the magnets Fe and FeSn, at 1.7 and 2.6 times the measured."}, "notes": ["BoltzTraP2 interpolated the bands from 420 irreducible k-points. The sums over the Fermi surface are at 300 K, without spin–orbit coupling. The plasma frequency is Drude's, unscreened. All electrons are taken to have one mean free path λ, which isn't calculated. Correlations that make electrons heavier are left out."], "values": {"plasma_frequency_eV": 2.81, "rms_fermi_velocity_1e5_m_per_s": 3.53, "resistivity_times_mean_free_path_1e-16_ohm_m2": 23.4, "lowest_plasma_frequency_eV": 1.58, "highest_plasma_frequency_eV": 3.55, "resistivity_times_mean_free_path_along_best_axis_1e-16_ohm_m2": 15.2, "resistivity_times_mean_free_path_along_worst_axis_1e-16_ohm_m2": 62.2}, "structure": {"cell": {"a": 4.215, "b": 4.647, "c": 11.208}, "sites": [["La", "1a", 0, 0, 0], ["La", "1b", 0, 0.5, 0.2943], ["La", "1c", 0.5, 0, 0.5106], ["La", "1d", 0.5, 0.5, 0.7669], ["Pd", "1a", 0, 0, 0.7241], ["Pd", "1b", 0, 0.5, 0.5607], ["Pd", "1c", 0.5, 0, 0.2352], ["Sn", "1d", 0.5, 0.5, 0.0679]], "relaxed_in": "r²SCAN", "starting_structure": "a calculated one from the Alexandria database"}, "ground_state": {"method": "r²SCAN", "program": "dft", "energy_above_hull_meV_per_atom": 54, "magnetic_order": "none"}, "notes_on_the_results": {"notes": ["The plasma frequency is 3.55 eV along b, 2.94 along a and 1.58 along c, with a root mean square of 2.81. On their own k-mesh, these sums have 0.67 states per eV and atom at the Fermi level.", "The resistivity times λ is 15.2 × 10⁻¹⁶ Ω m² along b, 21.6 along a and 62.2 along c, with a harmonic mean of 23.4."]}, "run_times": {"this_property": ["r²SCAN single point with band energies (8 atoms, 210 k-points, bands at 72 k-points): 39 s on 4 vCPUs (AMD EPYC).", "r²SCAN single point with band energies, 4 runs (8 atoms, 210 k-points): from 18 s (bands at 168 k-points) to 29 s (bands at 320 k-points) on 16 vCPUs (AMD EPYC), summing to 99 s.", "BoltzTraP2, band interpolation and Boltzmann transport, 3 runs (8 atoms): from 3 s (6 bands, 72 irreducible k-points) to 6 s (7 bands, 420 irreducible k-points) on 4 vCPUs (AMD EPYC), summing to 13 s.", "Together these used 30 vCPU-minutes."]}}